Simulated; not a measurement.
{"formula": "BaCu2Ge2", "space_group": "I4/mmm", "property": "Bader charges", "method": {"name": "r²SCAN, with Bader's analysis of the density", "program": "our DFT code", "known_error": "In our tests on over 100 crystals, our DFT code's and VASP's mean charges of an element differed by 0.01 e in the median, and by about 0.3 e at most, in perchlorates, where our DFT code's match a calculation with all the electrons."}, "notes": ["A Bader charge is not an oxidation state: in a salt it's usually smaller, and in an alloy it also counts how the atoms share the space.", "Our own script averages the atoms' charges, and gives any maximum of the density on a bond between two like atoms of a non-metal or metalloid to those atoms.", "Electrons between the atoms, as in an electride, count as an atom's unless the density has a maximum there."], "structure": {"cell": {"a": 4.38, "c": 10.464}, "sites": [["Ba", "2a", 0, 0, 0], ["Cu", "4d", 0, 0.5, 0.25], ["Ge", "4e", 0, 0, 0.3653]], "relaxed_in": "r²SCAN", "starting_structure": "a calculated one from the Open Quantum Materials Database"}, "values": {"mean_charges_e": {"Ba": 1.23, "Cu": -0.12, "Ge": -0.5}, "mean_basin_volumes_Å3": {"Ba": 24.5, "Cu": 15.8, "Ge": 22.2}}, "ground_state": {"method": "r²SCAN", "program": "our DFT code", "energy_above_hull_meV_per_atom": 37, "magnetic_order": "none"}, "run_times": {"this_property": ["Our DFT code, r²SCAN single point with Bader charges (5 atoms, 864 k-points): 12 s on 4 vCPUs (AMD EPYC)."]}}